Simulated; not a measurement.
{"formula": "Tl3Np2ZrS6", "space_group": "C2/m", "property": "band gap", "method": {"name": "HSE06, without phonons or spin–orbit coupling", "program": "dft", "known_error": "We have no test on such magnets, and in our tests on four magnetic dioxides of actinides HSE06 missed the measured gap by 0.3 eV on average."}, "notes": ["The least direct gap is taken within one spin.", "Spin–orbit coupling, which is left out, may narrow or close this gap.", "In our tests on 202 insulators with thallium, it took 0.15 eV off the gap in the median, and up to 1.0.", "HSE06 with spin–orbit coupling isn't set up here for magnets.", "Coordinates of k are in the reciprocal axes of the conventional cell.", "The remaining notes are on the crystal's structure and ground state.", "A partly filled 5f shell has several states in r²SCAN, and a calculation can end in one that is up to 0.1 eV per atom above the lowest, with another gap and another ranking of the magnetic orders. In our tests, r²SCAN's volumes for metals with moments on uranium, plutonium or americium ran from 6% too small to 15% too large.", "The ground state's moments on neptunium are the spins alone, without the orbital moments that spin–orbit coupling brings. The real moments on neptunium, and their order, may be quite different, and in many such metals they vanish.", "DFT can miss strong correlation in the 5f bands of neptunium, so the real states at the Fermi level may be quite different.", "r²SCAN+rVV10 can give a metal moments that are too large, or that the real one lacks, and can choose the wrong order."], "caution": "The crystal's structure or ground state is in some doubt; see the notes after the results.", "values": {"band_gap_eV": 0.15, "gap_type": "indirect", "valence_top_at": "Γ", "conduction_bottom_at": "zone-boundary point k = (0, 1, 0.5)", "least_direct_gap_eV": 0.37, "least_direct_gap_at": "zone-boundary point k = (0, 1, 0.5)", "band_gap_with_spin_orbit_eV": null}, "structure": {"cell": {"a": 6.849, "b": 11.897, "c": 7.861, "beta": 107.18}, "sites": [["Tl", "2a", 0, 0, 0], ["Tl", "4g", 0, 0.3277, 0], ["Np", "4h", 0, 0.1639, 0.5], ["Zr", "2d", 0, 0.5, 0.5], ["S", "4i", 0.2558, 0, 0.7082], ["S", "8j", 0.2222, 0.3425, 0.6989]], "relaxed_in": "r²SCAN+rVV10", "starting_structure": "a calculated one from the Alexandria database"}, "ground_state": {"method": "r²SCAN+rVV10", "program": "dft", "energy_above_hull_meV_per_atom": 78, "band_gap_eV": 0.0, "band_gap_with_spin_orbit_eV": 0.0, "magnetic_order": "ferromagnetic", "kind_of_order_is_decided_in_this_method": false}, "notes_on_the_results": {"notes": ["Both edges belong to the majority spin.", "The remaining notes are on the crystal's structure and ground state.", "The magnetic order is undecided, since an order that lay near or below parallel spins in rougher runs has no final run on this structure.", "A distortion to a lower symmetry strains the crystal by up to 0.6% and shifts atoms by up to 0.04 Å, which is averaged out in the structure that is given.", "Spin–orbit coupling takes the ground state's density of states at the Fermi level from 0.28 to 0.36 per eV per atom."]}, "run_times": {"this_property": ["HSE06 single point with band energies, 4 runs (12 atoms, 48 k-points, spin-polarised): from 14 min (bands at 9 k-points) to 46 min (bands at 15 k-points) on 16 vCPUs, summing to 2.1 h.", "PBEsol+U single point, with its SCF unconverged (12 atoms, 12 k-points, spin-polarised): 2.9 min on 4 vCPUs (Intel Xeon).", "PBEsol+U single point, 2 runs (12 atoms, 12 k-points, spin-polarised): 15 s to 4.8 min each on 4 vCPUs (Intel Xeon).", "PBEsol+U search for the lowest filling of the orbitals (12 atoms, 12 k-points, spin-polarised, light settings): 3.1 min on 4 vCPUs (Intel Xeon).", "Together these used 34 vCPU-hours."]}}